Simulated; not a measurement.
{"formula": "C13H12N4O", "space_group": "P2_1", "property": "Bader charges", "method": {"name": "r²SCAN+rVV10, with Bader's analysis of the density", "program": "our DFT code", "known_error": "In our tests on over 100 crystals, our DFT code's and VASP's mean charges of an element differed by 0.01 e in the median, and by about 0.3 e at most, in perchlorates, where our DFT code's match a calculation with all the electrons."}, "notes": ["Sites are numbered by element in the order of the structure's list, and are given only where an element's atoms differ by 0.05 e or more.", "A Bader charge is not an oxidation state: in a salt it's usually smaller, and in an alloy it also counts how the atoms share the space.", "Our own script averages the atoms' charges, and gives any maximum of the density on a bond between two like atoms of a non-metal or metalloid to those atoms.", "The remaining notes are on the crystal's structure and ground state.", "In a crystal of molecules, the gap in r²SCAN+rVV10 was typically 35 to 45% narrower than by G₀W₀ in our tests."], "caution": "The crystal's structure or ground state is in some doubt; see the notes after the results.", "values": {"mean_charges_e": {"C": 0.34, "H": 0.08, "O": -1.14, "N": -1.04}, "charges_of_unlike_sites_e": {"C1": 0.34, "C2": 1.15, "C3": -0.04, "C4": -0.02, "C5": -0.04, "C6": 0.0, "C7": 1.14, "C8": 0.41, "C9": -0.05, "C10": 1.07, "C11": -0.04, "C12": -0.04, "C13": 0.5, "H1": 0.03, "H2": 0.11, "H3": 0.04, "H4": 0.04, "H5": 0.23, "H6": 0.05, "H7": 0.09, "H8": 0.14, "H9": 0.02, "H10": 0.09, "H11": 0.05, "H12": 0.04, "N1": -0.82, "N2": -1.32, "N3": -0.78, "N4": -1.24}, "mean_basin_volumes_Å3": {"C": 9.6, "H": 6.4, "O": 14.5, "N": 14.6}}, "structure": {"cell": {"a": 4.239, "b": 8.199, "c": 16.031, "beta": 93.09}, "sites": [["C", "2a", 0.0553, 0, 0.2548], ["C", "2a", 0.0107, 0.4218, 0.0619], ["C", "2a", 0.0474, 0.5121, 0.5916], ["C", "2a", 0.1009, 0.5738, 0.6719], ["C", "2a", 0.1887, 0.584, 0.5244], ["C", "2a", 0.1794, 0.1553, 0.7106], ["C", "2a", 0.3281, 0.5785, 0.1304], ["C", "2a", 0.2785, 0.2534, 0.785], ["C", "2a", 0.2992, 0.7081, 0.6848], ["C", "2a", 0.3076, 0.4621, 0.8724], ["C", "2a", 0.3888, 0.7169, 0.5376], ["C", "2a", 0.4434, 0.7787, 0.618], ["C", "2a", 0.5127, 0.7226, 0.1473], ["H", "2a", -0.0764, 0.1612, 0.6979], ["H", "2a", 0.1496, 0.0957, 0.216], ["H", "2a", 0.1113, 0.9097, 0.4191], ["H", "2a", 0.1402, 0.5356, 0.4621], ["H", "2a", 0.151, 0.8848, 0.9895], ["H", "2a", 0.2482, 0.9193, 0.2758], ["H", "2a", 0.2442, 0.0285, 0.7211], ["H", "2a", 0.2553, 0.5813, 0.8967], ["H", "2a", 0.2906, 0.1983, 0.6545], ["H", "2a", 0.3416, 0.758, 0.7471], ["H", "2a", 0.398, 0.381, 0.3706], ["H", "2a", 0.5065, 0.7715, 0.4861], ["O", "2a", 0.15, 0.5702, 0.0573], ["N", "2a", 0.0921, 0.3456, 0.13], ["N", "2a", 0.1666, 0.4072, 0.7994], ["N", "2a", 0.2999, 0.4479, 0.1756], ["N", "2a", 0.4975, 0.8538, 0.0935]], "relaxed_in": "r²SCAN+rVV10", "starting_structure": "a measured one from the Crystallography Open Database"}, "ground_state": {"method": "r²SCAN+rVV10", "program": "our DFT code", "energy_above_hull_meV_per_atom": 241, "magnetic_order": "none"}, "notes_on_the_results": {"notes": ["The remaining notes are on the crystal's structure and ground state.", "Its volume ends 7% smaller and its cell's a ends 8% shorter than in the measured structure from which it began. The calculation leaves out thermal and zero-point expansion."]}, "run_times": {"this_property": ["Our DFT code, r²SCAN+rVV10 single point with Bader charges (60 atoms, 80 k-points): 47 s on 16 vCPUs (AMD EPYC)."]}}